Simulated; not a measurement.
{"formula": "Co2SnAs", "space_group": "P2_1/c", "property": "magnetocrystalline anisotropy and orbital moments", "method": {"name": "r²SCAN with spin–orbit coupling, by second variation with a local stand-in for r²SCAN's exchange–correlation kernel in the spins' response", "program": "dft", "known_error": "On 20 ferromagnetic metals in our tests, given their measured structures and orders, it had the measured easy direction for 15 and the anisotropy constant within a factor of two for 10, but another order can reverse its sign."}, "notes": ["Orbital moments are means over a site's atoms, within atomic spheres, in second variation, and positive where parallel to the atom's spin.", "The finest k-mesh has 1,440 points, with 133 empty bands and a smearing of 0.1 eV.", "The anisotropy is for 0 K, and includes the dipolar energy. We haven't tested the orbital moments against measurements.", "The remaining notes are on the crystal's structure and ground state.", "r²SCAN puts the magnetic metals Cr, Fe and Co too low in energy beside many of their compounds, so one that has been made can seem unstable, most of all where that element is among its competing phases. r²SCAN puts grey tin, the reference for Sn, about 0.1 eV per atom too far below white tin, the metal (against the real difference in Mehl et al., arXiv:2010.07168). So a metal's formation energy can be about 0.1 eV too high for each Sn atom, as our fit to measured intermetallics also finds, with a wide scatter. That changes its energy above the hull only where elemental Sn is a competing phase."], "caution": "Some of these results are doubtful; see the notes after them.", "structure": {"cell": {"a": 7.089, "b": 6.19, "c": 5.328, "beta": 90.19}, "sites": [["Co", "4e", 0.0919, 0.2052, 0.4972], ["Co", "4e", 0.3295, 0.7191, 0.0036], ["Sn", "4e", 0.3829, 0.1002, 0.2193], ["As", "4e", 0.1224, 0.5622, 0.2989]], "relaxed_in": "r²SCAN", "starting_structure": "a calculated one from the Alexandria database"}, "values": {"anisotropy_constant_MJ_per_m3": 0.099, "anisotropy_energy_meV_per_magnetic_atom": 0.036, "easy_axis": "b", "hard_axis": "[−0.48 0 1]", "direction_is_clear_of_the_k_point_error": true, "orbital_moments_μB": {"spins along b": {"Co1": 0.032, "Co2": 0.01}, "spins along [1 0 0.86]": {"Co1": 0.025, "Co2": 0.007}}}, "ground_state": {"method": "r²SCAN", "program": "dft", "energy_above_hull_meV_per_atom": 27, "magnetic_order": "antiferromagnetic"}, "notes_on_the_results": {"notes": ["In the calculated order, spins are opposed in all of the Co1–Co1 pairs at 2.72 Å and in all at 2.85 Å. An element's sites are numbered as they come in the structure. The real crystal's pattern can be another.", "Spin–orbit coupling is added to the collinear state by second variation. In r²SCAN the spin moments within atomic spheres are Co1 ±0.58, Co2 ±0.15 μB.", "The easiest direction is b. Spins along [1 0 0.86] cost 0.0360 meV per magnetic atom more, and along [−0.48 0 1], the hardest, 0.0633. The barrier between the first two is K = 0.099 MJ/m³, to within about 0.025 from the k-points and their smearing.", "In meV per magnetic atom, the energy along [1 0 0.86] less that along b is made of +0.0356 from spin–orbit coupling in second variation and +0.0004 from the dipolar fields of every atom's moment, an anion's too (without a sample's shape). Half the change in each element's spin–orbit energy is Co +0.0191, Sn +0.0186, As −0.0019. That splits what two elements cause together equally between them, and would add up to the first part if second order were exact.", "The DFT code's own check of how the spins respond is poor here, so second variation may be far off a self-consistent result.", "The remaining notes are on the crystal's structure and ground state.", "DFT often gives a metal weak moments that the real one lacks, so this one's may not be real.", "The ground state's bands, in r²SCAN, touch or overlap only slightly, and that functional can close a real gap."]}, "run_times": {"this_property": ["r²SCAN single point with force-theorem magnetic anisotropy, 2 runs (16 atoms, 180 k-points, spin-polarised): 4.4 min and 21 min (1,440-point k-mesh for the non-self-consistent bands) on 16 vCPUs.", "pymatgen, Ewald sums of magnetic dipoles: 1 s on 4 vCPUs (AMD EPYC).", "Together these used 6.8 vCPU-hours."]}}